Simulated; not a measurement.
{"material": "amorphous SiO₂/largely crystalline HfO₂ with an oxide layer of B", "family": "dipole layers between amorphous silica and largely crystalline hafnia", "design": {"dopant": "B", "codopant": null, "share": 50}, "added_cations_1e14_per_cm2": {"B": 7.26}, "method": "Learned potentials made this structure. NEP89 quenched the two films, and PET-MAD relaxed them, and then, with every mass set to 25 u, melted the middle of the stack at 5000 K, held it at 3200 K for 4.5 ps, cooled it to 1400 K in 9 ps and then to 100 K, and relaxed it. r²SCAN at 500 eV (PAW, Γ point, dipole correction) then relaxed it for up to 12 steps, towards 0.12 eV/Å. Atoms tagged 0 stayed where the potentials put them, and those tagged 2 moved as one body. A threshold shift is the vacuum step of a blank, which is the same stack with a layer of HfO₂, less this stack's.", "check_against_measurements": "This method missed its check: for six elements, differences between mean shifts were 0.32 V off, where 0.25 was allowed and predicting no change gives 0.44. That supports a large change's direction, and not its size. The other quantities are unchecked. No measured shift was compared for B.", "limits": "There is no silicon channel, gate metal or fixed charge, and the layer was put at the interface by hand. The potentials have no explicit long-range electrostatics. PET-MAD's energies favour large dipoles more than r²SCAN's do, so it probably exaggerates differences between layers. The slab's free faces can set its gap.", "note": "This is one small glass. Its step scatters by about 0.8 V from glass to glass, so only the mean of many is a prediction. A state's shares are as the DFT code divides it among the atoms, and another division would give other shares.", "caution": "Some of these results are doubtful; see the notes after them.", "zero_of_the_shifts": "The blank only adds HfO₂ to HfO₂, which should shift nothing, yet its vacuum step lies 0.26 ± 0.05 V from that of the stack with no layer, for an unknown cause. So the zero of these shifts is unsure by about that much, and those from the blank were mostly more negative than the measured ones. This layer's mean shift is negative from the blank and positive from the stack with no layer, so the calculation doesn't show which way it moves a threshold.", "threshold_shift_of_all_cells_V": {"mean": -0.07, "standard_error": 0.08, "cells": 127, "mean_from_the_stack_with_no_layer": 0.189}, "r2SCAN": {"vacuum_step_hafnia_less_silica_eV": -0.814, "slab_gap_eV": 4.286, "highest_filled_state_shares": {"O": 0.95, "Si": 0.0, "Hf": 0.05, "B": 0.0}, "lowest_empty_state_shares": {"O": 0.37, "Si": 0.0, "Hf": 0.63, "B": 0.0}, "threshold_shift_V": 0.04, "largest_force_left_eV_per_angstrom": 0.11, "dopants": {"B": {"effective_coordination_number": 2.82, "oxygen_bond_angstrom": 1.359, "share_of_its_oxygens_on_Si": 0.2, "share_of_its_oxygens_on_Hf": 0.75}}, "Si_O_Si_bridges": 45, "oxygens_on_one_Si": 6, "O_O_bonds": 0}, "structure_from_the_learned_potentials": {"cell_angstrom": [10.5, 10.5, 29.0], "elements": "O O O O O O Si O O O O Si O Si O O O O O O Si Si O O O Si O O Si Si O O Si O O O Si Si O O O Si O Si O Si O O O O O Si Si Si O O Si Si O Si O Si O Si O O O Si O O O Si O O O Hf O O O Hf Hf Hf O O O Hf Hf O O O O O O O O O O O Hf O O Hf O Hf O Hf O O Hf Hf O O Hf O O Hf Hf Hf O O O O O Hf Hf Hf O O O O O O Hf O O O Hf Hf O O Hf Hf O O B B O B O O O O B O B O O O O B B B O O", "tags": "10001101011011010100010001101011110100110100101110011000110110110010001012112222121121221212222111111221211221212112211222212111121221121112221211111111111111111111", "positions_angstrom": [[0.487, 0.873, 13.596], [0.661, 9.747, 8.339], [6.392, 0.08, 6.074], [7.056, 6.276, 7.964], [0.719, 2.699, 11.797], [6.558, 4.468, 9.813], [3.548, 4.322, 8.586], [10.085, 0.349, 15.721], [1.014, 5.761, 5.716], [2.344, 8.67, 10.349], [4.534, 10.146, 14.712], [2.032, 4.522, 6.015], [3.855, 6.972, 11.772], [6.483, 9.366, 10.103], [0.21, 8.219, 6.221], [8.572, 2.098, 9.617], [8.786, 9.761, 7.064], [3.625, 5.417, 9.745], [6.623, 9.384, 8.488], [3.448, 2.837, 9.233], [7.683, 5.137, 8.895], [3.664, 8.518, 11.289], [4.848, 4.446, 7.616], [6.923, 8.059, 6.138], [3.56, 4.6, 5.363], [10.362, 5.986, 9.647], [4.955, 4.484, 11.871], [0.083, 6.417, 8.127], [1.671, 9.975, 9.647], [8.781, 2.547, 8.088], [7.389, 8.141, 10.703], [2.432, 4.705, 11.995], [1.705, 7.516, 14.787], [3.527, 9.464, 12.606], [0.452, 0.403, 5.961], [0.632, 4.603, 10.031], [10.4, 6.648, 6.517], [6.131, 1.59, 6.641], [10.467, 5.178, 12.536], [9.063, 7.434, 12.671], [1.228, 3.154, 5.566], [0.937, 4.256, 11.599], [7.602, 1.926, 7.201], [0.953, 1.858, 6.527], [0.319, 7.069, 10.764], [5.069, 4.354, 6.01], [8.776, 5.787, 9.895], [4.958, 9.02, 10.477], [7.144, 2.901, 11.741], [2.431, 1.623, 7.136], [10.278, 2.245, 7.581], [0.192, 1.197, 12.013], [7.86, 1.611, 10.995], [3.51, 1.493, 8.329], [5.62, 2.829, 5.689], [5.017, 1.381, 7.795], [7.56, 7.318, 12.1], [6.506, 4.382, 11.437], [8.871, 6.285, 6.031], [3.728, 5.412, 11.364], [0.888, 0.275, 10.856], [7.275, 6.494, 6.372], [7.175, 5.722, 12.082], [10.496, 6.809, 12.346], [2.263, 4.556, 7.627], [8.531, 4.134, 7.956], [6.884, 0.347, 10.695], [10.399, 9.663, 6.893], [6.222, 5.468, 5.617], [3.064, 0.186, 9.138], [1.106, 7.492, 13.282], [7.186, 9.444, 6.953], [5.443, 7.475, 17.547], [4.015, 10.183, 23.625], [5.798, 2.964, 18.788], [9.16, 7.981, 19.418], [9.251, 2.536, 21.623], [7.511, 7.743, 23.579], [7.517, 10.186, 23.627], [5.762, 3.784, 23.207], [1.924, 1.998, 19.187], [7.514, 1.126, 22.102], [8.133, 6.244, 15.739], [7.057, 3.912, 16.089], [4.012, 2.49, 23.574], [9.083, 2.244, 19.43], [4.017, 6.37, 22.101], [9.264, 0.006, 21.813], [2.905, 8.865, 17.45], [4.011, 4.934, 23.633], [1.477, 3.571, 16.38], [2.257, 2.53, 21.622], [0.517, 4.93, 23.637], [9.259, 7.784, 21.622], [5.766, 0.007, 21.81], [4.461, 9.073, 19.592], [0.336, 1.128, 20.012], [4.023, 6.522, 19.99], [2.931, 4.898, 16.652], [4.095, 1.515, 19.608], [5.956, 10.379, 17.36], [5.766, 9.035, 23.199], [5.76, 2.534, 21.619], [0.383, 5.322, 18.483], [7.512, 4.935, 23.637], [5.879, 7.241, 19.504], [10.214, 2.664, 15.068], [0.507, 2.488, 23.578], [9.261, 3.785, 23.212], [2.721, 7.96, 19.322], [5.766, 5.254, 21.817], [3.42, 3.431, 18.404], [7.514, 6.374, 22.107], [0.801, 8.707, 19.086], [3.097, 8.4, 14.727], [2.268, 9.032, 23.2], [0.518, 6.368, 22.105], [5.93, 10.494, 19.361], [7.721, 6.6, 20.01], [2.273, 7.779, 21.615], [7.506, 2.492, 23.58], [4.021, 7.741, 23.573], [9.265, 5.258, 21.825], [0.762, 9.634, 17.245], [4.014, 1.121, 22.1], [4.653, 9.034, 16.418], [0.188, 6.45, 20.011], [7.193, 8.938, 19.435], [7.963, 3.901, 19.139], [0.522, 7.738, 23.571], [0.426, 3.439, 19.031], [2.266, 5.252, 21.815], [9.265, 9.037, 23.205], [2.167, 6.122, 18.106], [7.496, 1.087, 20.035], [0.515, 10.179, 23.63], [6.213, 5.903, 16.359], [8.132, 0.045, 16.497], [9.986, 4.748, 16.435], [2.262, 0.004, 21.811], [0.513, 1.12, 22.104], [2.263, 3.784, 23.207], [7.396, 1.577, 15.237], [5.767, 7.783, 21.615], [3.724, 9.391, 13.943], [9.104, 5.882, 16.54], [6.174, 5.286, 18.357], [4.474, 2.728, 18.937], [7.377, 9.191, 15.21], [5.666, 7.577, 15.164], [8.647, 1.561, 17.687], [0.733, 8.254, 15.822], [7.245, 2.754, 15.668], [2.101, 6.052, 15.3], [6.637, 8.328, 14.493], [4.64, 4.914, 15.807], [9.37, 6.52, 17.765], [9.246, 9.321, 17.756], [1.718, 0.857, 17.672], [6.68, 4.063, 18.777], [0.214, 3.616, 15.891], [10.451, 1.292, 14.791], [6.667, 8.157, 13.144], [9.08, 1.096, 11.92]]}, "structure_after_r2SCAN": {"cell_angstrom": [10.5, 10.5, 29.0], "elements": "O O O O O O Si O O O O Si O Si O O O O O O Si Si O O O Si O O Si Si O O Si O O O Si Si O O O Si O Si O Si O O O O O Si Si Si O O Si Si O Si O Si O Si O O O Si O O O Si O O O Hf O O O Hf Hf Hf O O O Hf Hf O O O O O O O O O O O Hf O O Hf O Hf O Hf O O Hf Hf O O Hf O O Hf Hf Hf O O O O O Hf Hf Hf O O O O O O Hf O O O Hf Hf O O Hf Hf O O B B O B O O O O B O B O O O O B B B O O", "tags": "10001101011011010100010001101011110100110100101110011000110110110010001012112222121121221212222111111221211221212112211222212111121221121112221211111111111111111111", "positions_angstrom": [[0.493, 0.606, 13.529], [0.661, 9.747, 8.339], [6.392, 0.08, 6.074], [7.056, 6.276, 7.964], [0.743, 2.585, 11.824], [6.552, 4.422, 9.774], [3.548, 4.322, 8.586], [10.049, -0.052, 15.61], [1.014, 5.761, 5.716], [2.364, 8.611, 10.293], [4.555, 9.829, 14.72], [2.032, 4.522, 6.015], [3.838, 6.9, 11.776], [6.476, 9.309, 10.098], [0.21, 8.219, 6.221], [8.573, 2.06, 9.608], [8.786, 9.761, 7.064], [3.616, 5.415, 9.74], [6.623, 9.384, 8.488], [3.448, 2.837, 9.233], [7.683, 5.137, 8.895], [3.65, 8.44, 11.278], [4.848, 4.446, 7.616], [6.923, 8.059, 6.138], [3.56, 4.6, 5.363], [10.372, 5.906, 9.623], [4.933, 4.408, 11.834], [0.083, 6.417, 8.127], [1.691, 9.93, 9.623], [8.781, 2.547, 8.088], [7.384, 8.066, 10.648], [2.397, 4.627, 11.95], [1.69, 7.202, 14.753], [3.448, 9.327, 12.621], [0.452, 0.403, 5.961], [0.594, 4.486, 9.987], [10.4, 6.648, 6.517], [6.131, 1.59, 6.641], [10.399, 5.037, 12.473], [9.042, 7.336, 12.608], [1.228, 3.154, 5.566], [0.912, 4.14, 11.559], [7.602, 1.926, 7.201], [0.953, 1.858, 6.527], [0.364, 6.955, 10.753], [5.069, 4.354, 6.01], [8.782, 5.766, 9.894], [4.956, 8.964, 10.493], [7.113, 2.819, 11.704], [2.431, 1.623, 7.136], [10.278, 2.245, 7.581], [0.195, 1.081, 11.996], [7.862, 1.545, 10.975], [3.51, 1.493, 8.329], [5.62, 2.829, 5.689], [5.017, 1.381, 7.795], [7.544, 7.209, 12.024], [6.481, 4.294, 11.392], [8.871, 6.285, 6.031], [3.703, 5.348, 11.358], [0.883, 0.193, 10.823], [7.275, 6.494, 6.372], [7.184, 5.611, 12.026], [10.462, 6.669, 12.309], [2.263, 4.556, 7.627], [8.531, 4.134, 7.956], [6.892, 0.276, 10.698], [10.399, 9.663, 6.893], [6.222, 5.468, 5.617], [3.064, 0.186, 9.138], [1.09, 7.279, 13.258], [7.186, 9.444, 6.953], [5.328, 7.011, 17.427], [3.957, 9.682, 23.501], [5.746, 2.5, 18.598], [9.093, 7.524, 19.319], [9.194, 2.035, 21.5], [7.454, 7.242, 23.456], [7.46, 9.684, 23.504], [5.705, 3.283, 23.084], [1.87, 1.583, 19.097], [7.456, 0.624, 21.979], [8.064, 5.891, 15.633], [7.014, 3.511, 15.924], [3.955, 1.989, 23.451], [9.025, 1.808, 19.316], [3.96, 5.869, 21.978], [9.207, -0.495, 21.69], [2.825, 8.45, 17.396], [3.954, 4.432, 23.509], [1.368, 3.234, 16.282], [2.2, 2.029, 21.498], [0.46, 4.429, 23.514], [9.202, 7.283, 21.498], [5.709, -0.494, 21.686], [4.4, 8.594, 19.487], [0.287, 0.671, 19.886], [3.966, 6.034, 19.873], [2.894, 4.48, 16.517], [4.039, 1.075, 19.466], [5.932, 9.936, 17.296], [5.709, 8.534, 23.076], [5.702, 2.032, 21.496], [0.332, 4.876, 18.329], [7.455, 4.434, 23.513], [5.818, 6.758, 19.382], [10.096, 2.281, 15.009], [0.45, 1.987, 23.454], [9.204, 3.284, 23.088], [2.65, 7.472, 19.232], [5.708, 4.753, 21.694], [3.371, 2.997, 18.254], [7.457, 5.872, 21.984], [0.734, 8.25, 19.025], [3.05, 8.139, 14.7], [2.21, 8.531, 23.076], [0.46, 5.866, 21.981], [5.873, 10.019, 19.285], [7.659, 6.118, 19.89], [2.216, 7.278, 21.492], [7.449, 1.991, 23.456], [3.964, 7.24, 23.449], [9.208, 4.757, 21.701], [0.718, 9.227, 17.221], [3.956, 0.62, 21.976], [4.582, 8.632, 16.383], [0.148, 5.956, 19.886], [7.127, 8.453, 19.323], [7.886, 3.451, 19.034], [0.465, 7.237, 23.448], [0.363, 3.009, 18.926], [2.208, 4.751, 21.691], [9.208, 8.536, 23.081], [2.122, 5.68, 17.984], [7.462, 0.608, 19.907], [0.458, 9.678, 23.507], [6.142, 5.498, 16.205], [8.104, -0.362, 16.417], [9.869, 4.36, 16.325], [2.205, -0.497, 21.688], [0.456, 0.619, 21.981], [2.206, 3.283, 23.084], [7.328, 1.147, 15.134], [5.709, 7.282, 21.492], [3.692, 9.153, 13.942], [9.021, 5.51, 16.442], [6.124, 4.832, 18.187], [4.421, 2.271, 18.771], [7.369, 8.778, 15.155], [5.61, 7.214, 15.049], [8.618, 1.198, 17.548], [0.672, 7.844, 15.804], [7.189, 2.339, 15.53], [2.12, 5.723, 15.198], [6.567, 8.004, 14.413], [4.586, 4.496, 15.643], [9.318, 6.13, 17.66], [9.189, 8.939, 17.705], [1.675, 0.464, 17.566], [6.619, 3.603, 18.614], [0.099, 3.247, 15.799], [10.401, 0.933, 14.726], [6.576, 7.967, 13.054], [9.081, 1.043, 11.906]]}, "notes_on_the_results": {"known_limit": "The melt's height was fixed by an assumed volume for each oxide, mostly near its crystal's, so the added thickness largely repeats that input, and says little about which volumes suit a glass. Also, the blank's own HfO₂ opens about two Si–O–Si bridges a cell, and leaves about four more oxygens on one Si, so a gain in bridges against the blank needn't mean that a layer makes any. "}, "run_times": ["melt and quench of 2 cells with the learned potential PET-MAD, 64 runs (164 atoms): 2,351 to 4,803 s each on 4 vCPUs (AMD EPYC, Intel Xeon).", "r²SCAN relaxation, 128 runs (164 atoms): 96 to 655 s each on 16 vCPUs (AMD EPYC, Intel Xeon).", "HSE06 single point, 4 runs (164 atoms): 414 to 902 s each on 16 vCPUs (AMD EPYC, Intel Xeon)."]}